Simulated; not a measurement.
{"formula": "KAlSb4", "space_group": "Pnma", "property": "band gap", "method": {"name": "HSE06, without phonons or spin–orbit coupling, but for the values that name the coupling", "program": "dft", "known_error": "In our tests on 27 semiconductors to which it gave under 1 eV, HSE06 missed the measured gap by 0.2 eV on average."}, "notes": ["The change that spin–orbit coupling makes to the gap is from HSE06 made self-consistent with it.", "In our tests on 16 gaps under 4 eV, HSE06 with the coupling was 0.2 eV narrower than measured on average, and it can be 1 eV narrower in an ionic crystal."], "structure": {"cell": {"a": 10.4, "b": 4.229, "c": 17.908}, "sites": [["K", "4c", 0.1797, 0.25, 0.0661], ["Al", "4c", 0.315, 0.25, 0.8689], ["Sb", "4c", 0.0344, 0.25, 0.5504], ["Sb", "4c", 0.3333, 0.25, 0.4005], ["Sb", "4c", 0.3818, 0.25, 0.7244], ["Sb", "4c", 0.4353, 0.25, 0.253]], "relaxed_in": "r²SCAN+rVV10", "starting_structure": "a calculated one from the Materials Project"}, "values": {"band_gap_eV": 0.71, "gap_type": "direct", "valence_top_at": "Γ", "conduction_bottom_at": "Γ", "least_direct_gap_eV": 0.71, "band_gap_with_spin_orbit_eV": 0.63, "least_direct_gap_with_spin_orbit_eV": 0.63}, "ground_state": {"method": "r²SCAN+rVV10", "program": "dft", "energy_above_hull_meV_per_atom": 0, "band_gap_eV": 0.5, "band_gap_with_spin_orbit_eV": 0.43, "magnetic_order": "none"}, "run_times": {"this_property": ["HSE06 single point with band energies (24 atoms, 18 k-points, bands at 5 k-points): 51 s on 32 vCPUs (Intel Xeon).", "HSE06 single point (24 atoms, 6 k-points): 20 s on 16 vCPUs (Intel Xeon).", "HSE06+SOC single point (24 atoms, 6 k-points): 69 s on 32 vCPUs (AMD EPYC).", "Together these used 69 vCPU-minutes."]}}